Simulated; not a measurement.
{"stack_from_the_bottom_up": "Rh(111) | 7 atomic planes of Ta-terminated WC-type TaN(0001) | Rh(111)", "subject": "The electrical resistance and the adhesion of a thin crystalline layer between two conductors, as at the floor of a via in a chip's wiring.", "series": ["Conductors on both sides of 7 atomic planes of Ta-terminated WC-type TaN(0001) (what changes is the conductor, and with it the match of the lattices)", "Liners between two crystals of Rh(111) (what changes is the liner, which is one sheet, a film of about 1 nm, or a few such films)"], "method": {"structure": "Plane-wave PAW r²SCAN in our DFT code, at 0 K, with a smooth cutoff centred on 510 eV and no spin–orbit coupling. The slab has 251 atoms and 99 Å², with vacuum beyond it and a dipole correction. Its crystals share one plane lattice, at which each bulk was relaxed along the normal. Each lead's outer planes keep that bulk's spacing, and the upper ones move as one block. The rest was relaxed with 8 k-points in the plane and 0.2 eV of Gaussian smearing, without spin.", "search": "The learned potentials PET-MAD-XS and PET-MAD proposed forms, in 630 relaxations and short anneals. Those varied each crystal's translation and twin, and the number of each lead's atoms at its face (by whole formula units), which come from or go to its bulk. 2 of 2 independent searches ended within 0.01 J/m² of PET-MAD's lowest. r²SCAN relaxed 6 forms, and the lowest that kept both leads' crystals whole is given, whose start PET-MAD had put 0.04 J/m² over its own. The faces, their terminations and orientation, and the repeat were chosen, and not searched. The interfaces were kept sharp, so mixing and reaction weren't tried.", "resistance": "Landauer transmission at zero bias between two semi-infinite perfect crystals, from plane-wave PAW DFT in our DFT code, in r²SCAN, PBEsol and LAK (the meta-GGA of Lebeda, Aschebrock and Kümmel), all on one structure. The junction's potential comes from a slab of 411 atoms, with about 15 Å or more of each crystal, k-points that span 38 Å or more, a Gaussian smearing of 0.1 eV and no search for lower electronic states. Each crystal's potential comes from a bulk run of its own. The plane waves fade out smoothly around 510 eV in r²SCAN, 480 eV in PBEsol and 570 eV in LAK. The conductance per area, G, is averaged over the electrons' energies at 300 K, with the atoms at rest, and is summed over 361 inequivalent k-points in r²SCAN, which the program refined. With G₁ and G₂ the perfect crystals' ballistic conductances, the specific resistance is 1/G − (1/G₁ + 1/G₂)/2, a formula that takes the arriving electrons' directions to be randomised. 1 fΩ m² is 10⁻¹⁵ Ω m².", "adhesion": "The work of adhesion parts two materials. A bare lead is left with a perfect, pure face, for which any atoms come from or go to its bulk, and a film stays on its other side. The stack has the same layers from both ends, so only its upper side was parted. Each half keeps the stack's plane lattice, and was shaken and relaxed by r²SCAN, with no search for reconstructions. The energies are single points with 16 k-points and 0.15 eV of smearing, extrapolated to none, each with a search for lower electronic states, which tries other magnetic orders in r²SCAN only. PBEsol and RPBE use r²SCAN's structures, scaled evenly to their own mean volume of the two leads."}, "checks_and_errors": {"resistance": "This method missed its lab check. On sharp joins of 27 pairs of elemental metals, the main method differed from the resistances measured in cold, mostly sputtered multilayers by a factor of 1.8 on average, with 16 too high, and several off by over threefold. A magnet counted by a quarter of the sum of its two spins' resistances. Without the 4 pairs that mix most in those samples the mean factor was 1.6. Where two pairs' measurements differ by over 75%, it ordered them rightly 83% of the time. Through a layer of h-BN it was many orders of magnitude under the one measurement, whose transferred sheet may not have been in clean contact. We found no usable measurement for a conducting liner, a residue or a compound's join. As a second code, SIESTA with TBtrans repeated 88 of our smaller junctions in PBEsol, on the same structures and by the same formula. Of those, 53 had a liner or residue, and 81 were drawn at random. It gave no result on 2 more. It hadn't finished 2 more. Our DFT code's whole resistance differed from SIESTA's by a median 1.9%, and by at most 17%.", "adhesion": "Works of adhesion missed our lab check, on 12 similar pairs, nearly all with Cu. Clean cells at 0 K differed from the measurements, most of which were made hot, by 99% of their size on average (10 too high).", "our_tests_of_these_stacks": "In 12 stacks, longer leads with refined k-points moved the resistance by under 4%, but by 9% through graphene. In eight, denser k-points moved the work by under 1%. Relaxing 4 Å more of each lead moved the work by up to 3%, and the resistance by up to 4% in six joins and by 5, 9 and 21% through three crystalline films. In 11 such stacks drawn at random, a search of twice the effort from another seed found a form over 0.01 J/m² lower once, by 0.08 J/m². The match matters more: Mo(001) | TiN(001) | Mo(001) had about three times the resistance and twice the adhesion with Mo[100] along TiN[110], atom for atom, as with their cube axes aligned, at 8:9 cells.", "limits": "The film has no vacancies or grain boundaries, and its atoms are at rest, so it lacks a real film's own resistivity, and its resistance needn't rise with its thickness. A real liner is often amorphous, off its formula or oxidised. A small repeat has no widely spaced misfit dislocations, and fixes the crystals' orientation and strain."}, "layers_in_r²SCAN": {"lower Rh": {"crystal": "fcc", "surface_cells": 16, "principal_strains_in_the_plane_percent": [-0.5, -0.5], "strain_along_the_normal_percent": 0.3}, "TaN": {"crystal": "WC type", "surface_cells": 13, "principal_strains_in_the_plane_percent": [1.0, 1.0], "height_from_its_lowest_atom_to_its_highest_A": 8.69, "mean_and_largest_distance_of_an_atom_from_its_crystal's_site_A": [0.03, 0.09], "least_angle_between_its_closest_rows_of_metal_atoms_and_those_of_the_crystal_below_deg": 14}, "upper Rh": {"crystal": "fcc", "surface_cells": 16, "principal_strains_in_the_plane_percent": [-0.5, -0.5], "strain_along_the_normal_percent": 0.3, "least_angle_between_its_closest_rows_of_metal_atoms_and_those_of_the_crystal_below_deg": 14, "orientation": "the lower lead's, turned by 180° about the normal"}, "atoms_added_to_the_lower_and_the_upper_lead's_perfect_face": [0, 0]}, "resistance": {"by_method": {"r²SCAN": {"specific_resistance_fOhm_m2": 50.4, "conductance_per_fOhm_m2": 0.01968, "perfect_crystal's_ballistic_conductance_per_fOhm_m2": 2.23, "percent_of_channels_reflected": 99.1, "program's_estimate_of_the_k_sum's_error_in_the_conductance_percent": 0.9}, "PBEsol": {"specific_resistance_fOhm_m2": 45.1, "conductance_per_fOhm_m2": 0.02194, "perfect_crystal's_ballistic_conductance_per_fOhm_m2": 2.22, "percent_of_channels_reflected": 99.0, "program's_estimate_of_the_k_sum's_error_in_the_conductance_percent": 0.9}, "LAK": {"specific_resistance_fOhm_m2": 49.7, "conductance_per_fOhm_m2": 0.01994, "perfect_crystal's_ballistic_conductance_per_fOhm_m2": 2.25, "percent_of_channels_reflected": 99.1, "program's_estimate_of_the_k_sum's_error_in_the_conductance_percent": 1.0}}, "range_across_methods_as_percent_of_their_mean": 10.8, "what_it_adds_to_a_via_of_10_by_10_nm_in_r²SCAN_ohm": 504}, "adhesion": {"TaN | upper Rh": {"work_of_adhesion_J_m2": {"r²SCAN": 5.75, "PBEsol": 5.95, "RPBE": 4.97}, "work_functions_of_the_parted_faces_in_r²SCAN_eV": {"lower half": 5.09, "upper half": 5.16}}}, "with_copper_for_comparison": {"Cu(111) | 7 atomic planes of Ta-terminated WC-type TaN(0001) | Cu(111)": {"specific_resistance_fOhm_m2": {"r²SCAN": 188, "PBEsol": 101, "LAK": 342}, "work_of_adhesion_J_m2": {"r²SCAN": 3.85, "PBEsol": 4.03, "RPBE": 3.15}}}, "bonds_and_charges_in_r²SCAN": {"lower Rh | TaN": {"spacing_of_the_two_first_layers_A": 2.24, "their_ranges_of_heights_A": [0.28, 0.04], "pairs_of_the_two_materials": {"Rh-N": {"shortest_A": 3.63}, "Rh-Ta": {"shortest_A": 2.46, "within_3.44_A": {"per_nm2": 43.4, "mean_A": 2.82}}}, "atoms_at_the_interface": {"lower Rh": {"Rh": {"atoms": 16, "mean_bader_charge_e": -0.38, "mean_hirshfeld_moment_muB": -0.01}}, "TaN": {"Ta": {"atoms": 13, "mean_bader_charge_e": 1.31, "mean_hirshfeld_moment_muB": 0.0}}}}, "TaN | upper Rh": {"spacing_of_the_two_first_layers_A": 2.24, "their_ranges_of_heights_A": [0.04, 0.28], "pairs_of_the_two_materials": {"N-Rh": {"shortest_A": 3.63}, "Ta-Rh": {"shortest_A": 2.46, "within_3.44_A": {"per_nm2": 44.4, "mean_A": 2.83}}}, "atoms_at_the_interface": {"TaN": {"Ta": {"atoms": 13, "mean_bader_charge_e": 1.31, "mean_hirshfeld_moment_muB": 0.0}}, "upper Rh": {"Rh": {"atoms": 16, "mean_bader_charge_e": -0.38, "mean_hirshfeld_moment_muB": -0.01}}}}, "the leads' deeper relaxed planes": {"lower Rh": {"Rh": {"atoms": 32, "mean_bader_charge_e": -0.01, "mean_hirshfeld_moment_muB": -0.06}}, "upper Rh": {"Rh": {"atoms": 32, "mean_bader_charge_e": -0.01, "mean_hirshfeld_moment_muB": -0.06}}}, "net_bader_charge_e_per_nm2": {"lower Rh": -6.4, "TaN": 12.8, "upper Rh": -6.4}}, "notes": ["In r²SCAN, PBEsol and LAK: under 1% of the channels pass, so this is tunnelling, for which the method gives only trends and orders of magnitude.", "r²SCAN found moments of up to 0.3 μB in the stack, 0.4 μB in the lower half and 0.4 μB in the upper half, counting the slab's far faces. The other methods' single points lost them, so those moments may be an artefact of r²SCAN."], "structure": {"about": "The relaxed slab. Its first 32 atoms and its next 32 are perfect crystal, which the lower and the upper lead continue.", "cell_A": [[10.696, 0.0, 0.0], [-5.348, 9.263, 0.0], [0.0, 0.0, 44.0]], "atoms_A": [["Rh", 5.348, 3.088, 8.701], ["Rh", 4.011, 5.403, 8.701], ["Rh", 2.674, 7.719, 8.701], ["Rh", 6.685, 0.772, 8.701], ["Rh", 8.022, 3.088, 8.701], ["Rh", 6.685, 5.403, 8.701], ["Rh", 5.348, 7.719, 8.701], ["Rh", 9.359, 0.772, 8.701], ["Rh", 0.0, 3.088, 8.701], ["Rh", -1.337, 5.403, 8.701], ["Rh", -2.674, 7.719, 8.701], ["Rh", 1.337, 0.772, 8.701], ["Rh", 2.674, 3.088, 8.701], ["Rh", 1.337, 5.403, 8.701], ["Rh", 0.0, 7.719, 8.701], ["Rh", 4.011, 0.772, 8.701], ["Rh", 4.011, 3.86, 6.5], ["Rh", 2.674, 6.175, 6.5], ["Rh", 1.337, 8.491, 6.5], ["Rh", 5.348, 1.544, 6.5], ["Rh", 6.685, 3.86, 6.5], ["Rh", 5.348, 6.175, 6.5], ["Rh", 4.011, 8.491, 6.5], ["Rh", 8.022, 1.544, 6.5], ["Rh", -1.337, 3.86, 6.5], ["Rh", -2.674, 6.175, 6.5], ["Rh", -4.011, 8.491, 6.5], ["Rh", 0.0, 1.544, 6.5], ["Rh", 1.337, 3.86, 6.5], ["Rh", 0.0, 6.175, 6.5], ["Rh", -1.337, 8.491, 6.5], ["Rh", 2.674, 1.544, 6.5], ["Rh", -3.912, 7.361, 35.12], ["Rh", -2.575, 5.046, 35.12], ["Rh", -1.238, 2.73, 35.12], ["Rh", 0.099, 0.414, 35.12], ["Rh", 4.11, 7.361, 35.12], ["Rh", 5.447, 5.046, 35.12], ["Rh", 6.784, 2.73, 35.12], ["Rh", 8.121, 0.414, 35.12], ["Rh", 1.436, 7.361, 35.12], ["Rh", 2.773, 5.046, 35.12], ["Rh", 4.11, 2.73, 35.12], ["Rh", 5.447, 0.414, 35.12], ["Rh", -1.238, 7.361, 35.12], ["Rh", 0.099, 5.046, 35.12], ["Rh", 1.436, 2.73, 35.12], ["Rh", 2.773, 0.414, 35.12], ["Rh", 5.447, 8.133, 37.321], ["Rh", 6.784, 5.818, 37.321], ["Rh", 8.121, 3.502, 37.321], ["Rh", 9.458, 1.186, 37.321], ["Rh", 2.773, 8.133, 37.321], ["Rh", 4.11, 5.818, 37.321], ["Rh", 5.447, 3.502, 37.321], ["Rh", 6.784, 1.186, 37.321], ["Rh", 0.099, 8.133, 37.321], ["Rh", 1.436, 5.818, 37.321], ["Rh", 2.773, 3.502, 37.321], ["Rh", 4.11, 1.186, 37.321], ["Rh", -2.575, 8.133, 37.321], ["Rh", -1.238, 5.818, 37.321], ["Rh", 0.099, 3.502, 37.321], ["Rh", 1.436, 1.186, 37.321], ["Rh", 9.404, 0.767, 15.379], ["Rh", 8.079, 2.963, 15.384], ["Rh", 6.814, 5.288, 15.4], ["Rh", 5.333, 7.764, 15.379], ["Rh", 1.309, 0.739, 15.378], ["Rh", 0.129, 3.084, 15.327], ["Rh", -1.246, 5.322, 15.184], ["Rh", -2.742, 7.612, 15.326], ["Rh", 3.874, 0.788, 15.383], ["Rh", 2.711, 3.261, 15.401], ["Rh", 1.362, 5.524, 15.184], ["Rh", -0.117, 7.682, 15.185], ["Rh", 6.519, 0.719, 15.401], ["Rh", 5.348, 3.089, 15.46], ["Rh", 4.091, 5.519, 15.384], ["Rh", 2.614, 7.834, 15.327], ["Rh", 7.986, 1.521, 13.092], ["Rh", 6.689, 3.822, 13.094], ["Rh", 5.384, 6.157, 13.092], ["Rh", 4.003, 8.503, 13.101], ["Rh", 0.011, 1.546, 13.1], ["Rh", -1.332, 3.804, 13.055], ["Rh", -2.659, 6.125, 13.059], ["Rh", -4.017, 8.48, 13.1], ["Rh", 2.67, 1.586, 13.093], ["Rh", 1.371, 3.9, 13.059], ["Rh", -0.002, 6.176, 12.991], ["Rh", -1.39, 8.513, 13.055], ["Rh", 5.313, 1.559, 13.094], ["Rh", 4.04, 3.883, 13.094], ["Rh", 2.717, 6.211, 13.055], ["Rh", 1.283, 8.503, 13.059], ["Rh", 6.679, 2.305, 10.877], ["Rh", 5.357, 4.632, 10.878], ["Rh", 4.022, 6.958, 10.879], ["Rh", 8.014, -0.001, 10.877], ["Rh", -1.336, 2.3, 10.879], ["Rh", -2.672, 4.61, 10.868], ["Rh", -4.01, 6.941, 10.877], ["Rh", -0.002, 0.0, 10.889], ["Rh", 1.338, 2.322, 10.877], ["Rh", 0.005, 4.624, 10.856], ["Rh", -1.348, 6.945, 10.855], ["Rh", 2.656, 0.005, 10.879], ["Rh", 4.003, 2.324, 10.878], ["Rh", 2.688, 4.645, 10.869], ["Rh", 1.338, 6.956, 10.855], ["Rh", 5.327, 0.006, 10.869], ["Ta", -2.415, 8.601, 17.574], ["Ta", 0.0, 0.003, 17.593], ["Ta", 7.845, 0.753, 17.579], ["Ta", 4.993, 1.448, 17.605], ["Ta", 2.075, 2.099, 17.578], ["Ta", -0.889, 2.877, 17.578], ["Ta", 6.949, 3.604, 17.605], ["Ta", 4.105, 4.22, 17.606], ["Ta", 1.219, 4.907, 17.566], ["Ta", -1.71, 5.761, 17.564], ["Ta", 6.125, 6.421, 17.578], ["Ta", 3.306, 7.059, 17.578], ["Ta", 0.494, 7.869, 17.565], ["N", 3.309, 0.966, 19.069], ["N", 0.403, 1.668, 19.044], ["N", 8.21, 2.387, 19.072], ["N", 5.349, 3.091, 19.092], ["N", 2.466, 3.78, 19.067], ["N", -0.434, 4.521, 19.032], ["N", 7.388, 5.242, 19.065], ["N", 4.527, 5.92, 19.072], ["N", 1.654, 6.629, 19.033], ["N", -1.214, 7.384, 19.029], ["N", -4.107, 8.084, 19.042], ["N", 3.705, 8.782, 19.045], ["N", 6.194, 0.25, 19.066], ["Ta", -2.462, 8.558, 20.462], ["Ta", 0.0, 0.003, 20.469], ["Ta", 7.821, 0.714, 20.474], ["Ta", 4.943, 1.429, 20.482], ["Ta", 2.054, 2.139, 20.472], ["Ta", -0.827, 2.855, 20.469], ["Ta", 6.994, 3.571, 20.484], ["Ta", 4.112, 4.275, 20.485], ["Ta", 1.23, 4.986, 20.46], ["Ta", -1.644, 5.71, 20.455], ["Ta", 6.172, 6.42, 20.47], ["Ta", 3.292, 7.121, 20.469], ["Ta", 0.419, 7.839, 20.456], ["N", 3.292, 0.953, 21.91], ["N", 0.409, 1.663, 21.912], ["N", 8.232, 2.38, 21.919], ["N", 5.351, 3.093, 21.926], ["N", 2.465, 3.799, 21.916], ["N", -0.409, 4.514, 21.902], ["N", 7.408, 5.234, 21.91], ["N", 4.523, 5.942, 21.917], ["N", 1.647, 6.65, 21.902], ["N", -1.23, 7.367, 21.893], ["N", -4.116, 8.08, 21.905], ["N", 3.702, 8.79, 21.913], ["N", 6.178, 0.242, 21.911], ["Ta", -2.469, 8.551, 23.336], ["Ta", -0.005, -0.001, 23.358], ["Ta", 7.818, 0.722, 23.361], ["Ta", 4.94, 1.432, 23.355], ["Ta", 2.058, 2.133, 23.354], ["Ta", -0.816, 2.851, 23.358], ["Ta", 7.001, 3.571, 23.359], ["Ta", 4.114, 4.278, 23.36], ["Ta", 1.237, 4.987, 23.346], ["Ta", -1.639, 5.704, 23.335], ["Ta", 6.168, 6.416, 23.351], ["Ta", 3.286, 7.131, 23.353], ["Ta", 0.412, 7.844, 23.335], ["N", 3.294, 0.932, 24.751], ["N", 0.419, 1.641, 24.786], ["N", 8.248, 2.397, 24.788], ["N", 5.357, 3.097, 24.783], ["N", 2.469, 3.794, 24.779], ["N", -0.389, 4.524, 24.752], ["N", 7.424, 5.241, 24.751], ["N", 4.517, 5.945, 24.78], ["N", 1.627, 6.662, 24.748], ["N", -1.233, 7.366, 24.727], ["N", -4.116, 8.057, 24.754], ["N", 3.68, 8.797, 24.786], ["N", 6.156, 0.254, 24.756], ["Ta", -2.478, 8.495, 26.215], ["Ta", 5.333, 9.182, 26.253], ["Ta", 7.754, 0.774, 26.255], ["Ta", 4.892, 1.433, 26.245], ["Ta", 2.071, 2.071, 26.243], ["Ta", -0.74, 2.881, 26.252], ["Ta", 7.049, 3.613, 26.247], ["Ta", 4.113, 4.279, 26.231], ["Ta", 1.261, 5.028, 26.241], ["Ta", -1.589, 5.723, 26.214], ["Ta", 6.19, 6.374, 26.243], ["Ta", 3.224, 7.153, 26.243], ["Ta", 0.367, 7.879, 26.215], ["Rh", -0.067, 4.992, 28.418], ["Rh", 1.376, 2.844, 28.493], ["Rh", 2.852, 0.53, 28.437], ["Rh", -1.237, 7.362, 28.36], ["Rh", -2.712, 5.063, 28.436], ["Rh", -1.357, 2.693, 28.631], ["Rh", 0.124, 0.535, 28.636], ["Rh", -3.874, 7.536, 28.421], ["Rh", 5.42, 5.013, 28.444], ["Rh", 6.714, 2.622, 28.493], ["Rh", 8.211, 0.331, 28.636], ["Rh", 4.24, 7.358, 28.494], ["Rh", 2.818, 5.041, 28.442], ["Rh", 4.094, 2.774, 28.443], ["Rh", 5.576, 0.298, 28.421], ["Rh", 1.493, 7.236, 28.436], ["Rh", -1.273, 5.833, 30.726], ["Rh", 0.044, 3.513, 30.76], ["Rh", 1.479, 1.221, 30.766], ["Rh", -2.546, 8.156, 30.727], ["Rh", 6.78, 5.86, 30.728], ["Rh", 8.068, 3.524, 30.764], ["Rh", 9.456, 1.187, 30.828], ["Rh", 5.481, 8.174, 30.762], ["Rh", 4.122, 5.82, 30.721], ["Rh", 5.441, 3.491, 30.721], ["Rh", 6.8, 1.135, 30.761], ["Rh", 2.778, 8.078, 30.766], ["Rh", 1.4, 5.794, 30.729], ["Rh", 2.764, 3.513, 30.72], ["Rh", 4.146, 1.168, 30.729], ["Rh", 0.103, 8.096, 30.727], ["Rh", -2.583, 6.598, 32.943], ["Rh", -1.26, 4.279, 32.951], ["Rh", 0.1, 1.966, 32.965], ["Rh", -3.898, 8.919, 32.951], ["Rh", 5.448, 6.596, 32.944], ["Rh", 6.766, 4.279, 32.942], ["Rh", 8.11, 1.956, 32.965], ["Rh", 4.115, 8.898, 32.965], ["Rh", 2.774, 6.573, 32.942], ["Rh", 4.108, 4.274, 32.932], ["Rh", 5.448, 1.952, 32.944], ["Rh", 1.438, 8.884, 32.953], ["Rh", 0.093, 6.579, 32.943], ["Rh", 1.428, 4.273, 32.944], ["Rh", 2.784, 1.968, 32.942], ["Rh", -1.229, 8.906, 32.943]]}, "run_times": ["r²SCAN relaxation of a bulk crystal, in our DFT code, 2 runs (1 to 2 atoms): 6 to 8 s each on 8 vCPUs (AMD EPYC).", "r²SCAN relaxation of the bulk crystals on their common plane lattice, in our DFT code (1 atoms): 31 s on 16 vCPUs (AMD EPYC).", "search for the stack's forms with the learned potentials PET-MAD-XS and PET-MAD, 2 runs (245 atoms): 2,415 to 3,025 s each on 16 vCPUs (AMD EPYC).", "r²SCAN relaxation of the stack, in our DFT code, 5 runs (245 to 251 atoms): 103 to 191 s each on one H200.", "r²SCAN single point of a strained bulk crystal, in our DFT code (1 atoms): 21 s on 16 vCPUs (Intel Xeon).", "r²SCAN relaxation of the stack, in our DFT code (248 atoms): 124 s on one H100.", "r²SCAN single point, in our DFT code, 3 runs (80 to 251 atoms): 116 to 558 s each on one H200.", "r²SCAN relaxation of one of the parted halves, in our DFT code, 2 runs (80 to 171 atoms): 12 to 39 s each on one H200.", "PBEsol relaxation of a bulk crystal, in our DFT code (1 atoms): 5 s on 8 vCPUs (AMD EPYC).", "PBEsol single point, in our DFT code, 3 runs (80 to 251 atoms): 24 to 79 s each on one H200.", "RPBE relaxation of a bulk crystal, in our DFT code (1 atoms): 5 s on 8 vCPUs (AMD EPYC).", "RPBE single point, in our DFT code, 3 runs (80 to 251 atoms): 27 to 84 s each on one H200.", "r²SCAN transmission in our DFT code, 2 runs (411 atoms): 285 to 846 s each on one H200.", "PBEsol transmission in our DFT code, 2 runs (411 atoms): 249 to 886 s each on one H200.", "LAK transmission in our DFT code, 2 runs (411 atoms): 314 to 908 s each on one H200."]}